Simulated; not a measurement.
{"formula": "Sc5Bi2Sb2", "space_group": "Cmce", "property": "orbital make-up of the electronic states", "method": {"name": "r²SCAN, with Löwdin's projections of the states", "program": "our DFT code", "known_error": "In our tests on 61 crystals, our DFT code and VASP agreed within 0.05 eV on a centre and 1 point on a share nine times in ten, but another choice of orbitals often changes a share by 10 to 60% of itself, and typically moves a centre by 0.1 eV, or by 0.3 for an early metal's d and 0.7 for a metal's p."}, "notes": ["Our DFT code projects the states on free atoms' orbitals, made orthogonal by Löwdin's method, and our own script averages over energy, so counts and shares are approximate.", "A shell's centre is the mean energy of the middle 80% of its filled states, over all its element's atoms, and its marks are the means around their 10% and 90% points. Its count includes its share of the bonds, so a formally empty shell has one too.", "Energies are from the Fermi level, and states are counted down to −17 eV. A shell may have gaps between its marks, so its centre is a mean and needn't be a level. Weight in a distant band can pull a mark far out, and the centre too.", "Densities of states are of both spins, and are converged to about 5%, except beside narrow peaks and in dips. Those at the Fermi level are averaged over about 0.1 eV, so beside a steep edge they take in its tail.", "The rest of the states lies in shells that aren't named, such as most elements' outer s, or in no orbital, as between the atoms. Most metals' empty p shells aren't projected on, so their neighbours' counts and shares take in part of that weight.", "The d shell of Sc is wide enough to take in part of the neighbours' states, so its weight in the filled states and at the Fermi level can be too high.", "These states are calculated without spin–orbit coupling, which would split Bi 6p and Sb 5p.", "The remaining notes are on the crystal's structure and ground state.", "r²SCAN can give a metal moments that are too large, or that the real one lacks, and can choose the wrong order."], "values": {"filled_shells": {"Sc 3d": {"electrons_per_atom": 1.9, "centre_eV": -2.08, "lower_mark_eV": -6.1, "upper_mark_eV": -0.3}, "Bi 6s": {"electrons_per_atom": 1.7, "centre_eV": -11.44, "lower_mark_eV": -11.9, "upper_mark_eV": -10.2}, "Bi 6p": {"electrons_per_atom": 4.0, "centre_eV": -2.93, "lower_mark_eV": -4.6, "upper_mark_eV": -1.6}, "Sb 5s": {"electrons_per_atom": 1.6, "centre_eV": -10.27, "lower_mark_eV": -11.1, "upper_mark_eV": -8.1}, "Sb 5p": {"electrons_per_atom": 3.9, "centre_eV": -3.57, "lower_mark_eV": -5.2, "upper_mark_eV": -1.8}}, "states_at_the_fermi_level_per_eV_per_atom": 0.44, "mean_states_per_eV_per_atom_in_ranges_from_the_fermi_level": {"−1.5 to 0 eV": 0.35, "−0.3 to 0 eV": 0.45, "0 to 0.3 eV": 0.66, "0 to 1.5 eV": 1.02}, "shares_at_the_fermi_level_percent": {"Sc 3d": 85, "Sb 5p": 3, "Bi 6p": 2, "the rest": 9}, "states_at_the_fermi_level_per_eV_per_atom_of_its_element": {"Sc 3d": 0.67, "Bi 6s": 0.004, "Bi 6p": 0.049, "Sb 5s": 0.005, "Sb 5p": 0.061}}, "structure": {"cell": {"a": 14.582, "b": 7.836, "c": 7.825}, "sites": [["Sc", "4a", 0, 0, 0], ["Sc", "16g", 0.1314, 0.1532, 0.3419], ["Bi", "8d", 0.2023, 0, 0], ["Sb", "8f", 0, 0.1477, 0.6448]], "relaxed_in": "r²SCAN", "starting_structure": "a calculated one from the Alexandria database"}, "ground_state": {"method": "r²SCAN", "program": "our DFT code", "energy_above_hull_meV_per_atom": 37, "magnetic_order": "ferromagnetic"}, "notes_on_the_results": {"notes": ["Within 1.5 eV of the Fermi level the density of states, per eV and atom and averaged over about 0.1 eV, is highest (1.52) at +1.40 eV. Within 1.5 eV of the Fermi level it is lowest (0.089) at −0.85 eV."]}, "run_times": {"this_property": ["Our DFT code, r²SCAN single point with density of states (18 atoms, 5×5×5 k-mesh, 900-point k-mesh for the density of states, spin-polarised): 2.5 min on 16 vCPUs (AMD EPYC)."]}}